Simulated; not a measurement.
{"formula": "HoVO4", "space_group": "I4_1/a", "property": "band gap", "method": {"name": "HSE06, without phonons or spin–orbit coupling", "program": "our DFT code", "known_error": "In our tests on 35 oxides of early transition metals to which it gave over 4 eV, HSE06's gap was always wider than the measured one, mostly an edge of absorption, by 1.0 eV on average."}, "notes": ["Real 4f levels can lie within the gap, and absorb light below it.", "The remaining notes are on the crystal's structure and ground state.", "A real form can lie above another if it is made at high pressure or temperature. DFT can also misrank two forms, as r²SCAN puts rutile above anatase, and hcp Co above bcc.", "Ho is calculated as trivalent, with its 4f electrons held in the core, so their moment and levels are left out. Its PAW file is pslibrary's, regenerated with an added f projector that was set by agreement with VASP."], "structure": {"origin_choice": 2, "cell": {"a": 5.004, "c": 11.116}, "sites": [["Ho", "4a", 0, 0.25, 0.125], ["V", "4b", 0, 0.25, 0.625], ["O", "16f", 0.1465, 0.0045, 0.2942]], "relaxed_in": "r²SCAN", "starting_structure": "a calculated one from the Materials Project"}, "values": {"band_gap_eV": 4.32, "gap_type": "direct", "valence_top_at": "Γ", "conduction_bottom_at": "Γ", "least_direct_gap_eV": 4.32}, "measured": ["Measured on HoVO4 (I41/amd): band gap 3.79 eV (optical absorption)."], "ground_state": {"method": "r²SCAN", "program": "our DFT code", "energy_above_hull_meV_per_atom": 22, "band_gap_eV": 3.09, "magnetic_order_without_4f_moments": "none"}, "notes_on_the_results": {"notes": ["The remaining notes are on the crystal's structure and ground state.", "The crystal lies 22 meV per atom above another structure of this formula, a measured one (COD 1526061) in space group I4_1/amd."]}, "run_times": {"this_property": ["Our DFT code, HSE06 single point with band energies (12 atoms, 4×4×4 k-mesh, bands at 2 k-points): 44 s on 16 vCPUs (AMD EPYC)."]}}